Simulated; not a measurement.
{"formula": "TlHfSe2F", "space_group": "P2_1/m", "property": "refractive index and optical absorption", "method": {"name": "r²SCAN+rVV10 by independent particles, moved to HSE06's gap, without excitons, local fields, phonons or spin–orbit coupling", "program": "dft", "known_error": "In our tests on 54 crystals with direct gaps over 1.2 eV, it missed the refractive index measured below the gap by 3% on average, while Abbe numbers were about a quarter too high, and absorption near the edge was often only half the measured."}, "notes": ["If p, d or f levels of Tl form a band edge, spin–orbit coupling mixes them, which can brighten a weak or forbidden transition, though not one that parity forbids, and can shrink the spread between polarisations.", "The onsets share the error of HSE06's gap. In our tests on 150 semiconductors to which it gave 1 to 4 eV, HSE06 missed the measured gap by 0.3 eV on average, and was up to about 1 eV too narrow in ionic ones.", "In our tests on five halides of Tl or Pb, HSE06's gap with the coupling was 0.4 to 1.0 eV narrower than the measured one.", "Coordinates of k are in the reciprocal axes of the conventional cell.", "The remaining notes are on the crystal's structure and ground state.", "The gap in r²SCAN+rVV10 is typically 20 to 30% too narrow, by our tests."], "caution": "Some of these results are doubtful; see the notes after them.", "structure": {"cell": {"a": 7.96, "b": 3.798, "c": 8.732, "beta": 112.5}, "sites": [["Tl", "2e", 0.1862, 0.25, 0.2825], ["Hf", "2e", 0.3312, 0.25, 0.8008], ["Se", "2e", 0.6231, 0.25, 0.3869], ["Se", "2e", 0.7002, 0.25, 0.9897], ["F", "2e", 0.0668, 0.25, 0.692]], "relaxed_in": "r²SCAN+rVV10", "starting_structure": "a calculated one from the Alexandria database"}, "values": {"refractive_index_at_long_wavelengths": 2.68, "electronic_permittivity": 7.17, "refractive_index_at_589_nm": 3.07, "refractive_index_at_589_nm_by_polarisation": {"perpendicular to the bc plane": 2.54, "along c": 3.05, "along b": 3.54}, "birefringence_at_long_wavelengths": 0.512, "birefringence_at_589_nm": 1.002, "abbe_number": null, "onset_of_direct_absorption_at_1_per_μm_eV": 1.88, "onset_above_band_gap_eV": 0.05, "onset_of_direct_absorption_at_10_per_μm_eV": 2.42, "direct_absorption_at_589_nm_per_μm": 1.4, "efficiency_of_an_ideal_solar_cell_0.5_μm_thick_by_direct_absorption_percent": 22.0}, "ground_state": {"method": "r²SCAN+rVV10", "program": "dft", "energy_above_hull_meV_per_atom": 46, "magnetic_order": "none"}, "notes_on_the_results": {"notes": ["Every transition is moved up by 0.40 eV, which makes the least direct gap 1.85 eV, as in HSE06. The band gap in HSE06 is 1.83 eV, and without phonons nothing is absorbed between the two.", "The transition across r²SCAN+rVV10's least direct gap, at a point near k = (0, 0, 0.43), is weak: its Kane energy 2|p|²/m is 0.10 eV, as a mean over polarisations. The first transition at that point whose mean Kane energy is 1 eV or more lies 0.67 eV higher.", "Some polarisation reaches 1 per μm at 1.85 eV, and at 3.03 eV all of them do, a spread of 1.17 eV. The first polarisation lies at 12° from c and the last nearly perpendicular to the bc plane, 82° apart.", "Up to 9 eV, the mean ε₂, smoothed by 0.1 eV, has peaks of 4.5 at 2.6 eV, 11 at 4.5 eV and 9.3 at 6.0 eV.", "Light of 589 nm lies above the direct gap, so the index there is the real part of a complex one, which we haven't tested and which can change fast with the wavelength. The mean index rises by 0.0179 from 656 to 486 nm, for an Abbe number of 115.8, which doesn't count, since the crystal absorbs at or near those wavelengths.", "Sunlight (AM1.5G) offers 18.7 mA/cm² above the band gap of 1.83 eV, of which a film 500 nm thick on a mirror, with no reflection at its front, absorbs 15.6. With only the radiative loss of a perfect absorber with that gap, a film's efficiency would be 22.0%.", "Spin–orbit coupling, which is left out, narrows the least direct gap by 0.08 eV, and may move the onsets by as much.", "The remaining notes are on the crystal's structure and ground state.", "The crystal's relaxation moved far from the starting structure."]}, "run_times": {"this_property": ["HSE06 single point with band energies (10 atoms, 72 k-points, bands at 7 k-points): 49 s on 16 vCPUs (Intel Xeon).", "r²SCAN+rVV10 single point with independent-particle optics (10 atoms, 72 k-points, 36-point k-mesh for the optics, 134 bands, k·p interpolation between the k-points): 2.2 min on 4 vCPUs (Intel Xeon).", "r²SCAN+rVV10 single point with independent-particle optics (10 atoms, 72 k-points, 1 k-point for the optics, 26 empty bands): 55 s on 4 vCPUs (Intel Xeon).", "Together these used 25 vCPU-minutes."]}}